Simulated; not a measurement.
{"title": "First ligand exchange, on amorphous SiO₂ with 4.1 OH per nm²: SiMe₃(OMe) binds at O–H and loses OMe as MeOH", "sort": "first ligand exchange", "process": "Steps of this sort occur in an inhibitor's adsorption for area-selective deposition. These molecules and this surface are one of many combinations that were calculated for comparison, and need not be a working process.", "equation": "O–H* + SiMe₃(OMe) → O–SiMe₃* + MeOH", "notation": "A star marks what is bound to the surface. Me is methyl and OMe is methoxo.", "surface": "amorphous SiO₂ with 4.1 OH per nm²", "molecules": ["SiMe₃(OMe), methoxytrimethylsilane", "MeOH, methanol"], "series": [{"series": "on several surfaces: SiMe₃(OMe) binds at X–H and loses OMe as MeOH", "what_changes": "the surface", "here": "amorphous SiO₂ with 4.1 OH per nm²"}, {"series": "on amorphous SiO₂ with 4.1 OH per nm²: SiMe₃L binds at O–H and loses L as HL", "what_changes": "the ligand L", "here": "OMe"}, {"series": "on amorphous SiO₂ with 4.1 OH per nm²: a precursor of Si binds at O–H and loses OMe as MeOH", "what_changes": "the rest of the precursor", "here": "SiMe₃(OMe)"}, {"series": "on amorphous SiO₂ with 4.1 OH per nm²: SiMe₃(OMe) binds at O–H and loses L as HL", "what_changes": "which ligand L reacts", "here": "OMe"}], "method": {"slab": "The slab was cut from a glass that the learned potential PET-MAD-S 1.6 quenched from the melt, and that r²SCAN+rVV10 relaxed to zero stress. Its lower part is held, and the cut bonds there are capped with H or OH. That potential chose which silanols to condense, and annealed the top, and r²SCAN+rVV10 then chose among several forms. This is one patch of 1.5 nm² of one glass, whose sites differ from each other and from other patches'. It has strained small rings, and hollows about 5 Å deep. For this record DFT relaxed all but the 34 held atoms of the slab's 101 (Si₂₉H₁₂O₆₀), in a periodic cell of 12.05 by 12.04 Å at 91° (1.45 nm²) that is 27.5 Å high.", "dft": "Plane-wave PAW DFT in our DFT code, with a cutoff of 540 eV (around which the plane waves fade out), the Γ point alone, Gaussian smearing of 0.01 eV and a dipole correction. Each gas is one molecule in a box, at the same cutoff. Structures were converged on r²SCAN+rVV10's own forces, to 0.03 eV/Å unless a doubt says otherwise, by our optimiser, in which a learned potential only chooses the next point. Each energy is then a single point with a search for lower electronic states, magnetic ones included. The values in HSE06-D3(BJ), rev-vdW-DF2, RPBE and ωB97M-V are such single points on r²SCAN+rVV10's structures, and not those methods' own minima or saddles. RPBE has no dispersion term, so can put a state that dispersion binds, as it does a large adsorbed molecule, far too high.", "search": "Paths were searched with the potential PET-MAD (PET-MAD-S 1.6, learned from r²SCAN without spin), with D3(BJ) added. From 7 choices of reacting atoms it relaxed 224 poses with the bonds half made, tried to climb from 32 of them to saddles, and drove the bonds from 20 other starts, and found 40 paths, repeats included. The choices were of these sorts: at an OH bonded to one Si, with that group's own hydrogen; at an OH bonded to one Si, whose proton is passed on by an OH bonded to one Si. A second learned potential made 192 further searches for saddles and relaxed 200 poses of the adsorbed gas. The path that is given began as the second potential's proposal. 8 of the lowest paths were then tried in DFT. The record gives one that runs downhill from the gas if there is one, and otherwise the lowest, preferring those without side reactions. Each saddle has a negative curvature in DFT, and was followed down on both sides. A lower path, or another reaction altogether, may exist. Any barrier between the gas and the path's start wasn't searched for in DFT.", "clusters": "A value “on a cluster” is the slab's in ωB97M-V, plus the named method's less ωB97M-V's on C4H16O2Si2, which is cut from each structure around the reacting atoms, with H on its 3 cut bonds. A gas is its own cluster. Those runs are our DFT code's, all-electron and scalar-relativistic, with the functionals in x2c-TZVPPall with added diffuse functions, and with no counterpoise correction. CCSD(T) is on restricted Hartree–Fock orbitals, with a frozen core and frozen natural orbitals, in x2c-TZVPPall, and MP2 adds the step to x2c-QZVPPall with diffuse functions, without extrapolating. Whatever the cluster leaves out, such as most of a molecule's binding by dispersion, stays the hybrid's. As a test of the cut, the change from r²SCAN+rVV10 to ωB97M-V in the barrier differs by 0.01 eV between cluster and slab, or 1% of that value.", "zero_point_terms": "They are harmonic, from the vibrations of 9 atoms at and around the reacting bonds, with all the others held. Each is for r²SCAN+rVV10's own states, and needn't suit a method whose value is between others. None is given for a value whose free molecule isn't wholly among those atoms.", "warnings": "The optimiser's points go through the program's interface for dynamics, which can warn of a trajectory's energy whenever the search jumps to an unrelated structure. A real change of electronic state at a given structure shows against its single point, and is then listed as a doubt."}, "known_errors": ["This sort of step missed our check against measurements. Against 4 measured apparent activation energies, of silanes with silica's OH and of water with Al–CH₃, with zero-point terms added, r²SCAN+rVV10 was off by 0.27 eV on average (31% of their mean size), and too low in 2. On the same structures the error was 0.26 eV (30%) in HSE06-D3(BJ), 0.28 eV (33%) in rev-vdW-DF2, 0.48 eV (56%) in RPBE. Of 5 differences over 0.3 eV between those cases, r²SCAN+rVV10 had the right sign in 3, and was off by 0.45 eV (55%) on average. One reference was measured in supercritical CO₂, and one is our slope through two measured rates. No barrier of a metal precursor, or on a nitride, was checked. As a rough test of energies, one molecule's ligand exchanges in r²SCAN+rVV10 released this share of a whole cycle's measured heat, which includes the film's condensation: 72% for Al₂O₃.", "In 97 random steps of this kind, searched with one potential, a second search with twice the tries found a path more than 0.1 eV lower, or one with no barrier, in 16, where barriers averaged 0.9 eV. Three slower ones hadn't ended, and neither search can find a mechanism that wasn't among its routes.", "On our structures, mostly of non-metals, VASP's single points repeated 133 of r²SCAN+rVV10's barriers to 0.008 eV on average (1% of their mean size), and 159 reaction energies to 0.012 eV (1%). A finer k-mesh moved such values by under 0.01 eV on average (under 1%), and by 0.17 eV at most.", "Energies are electronic ones, extrapolated to no smearing, with no zero-point, thermal or entropy terms and no spin–orbit coupling. They hold for this slab and coverage, and the slab's size wasn't varied for this case."], "reacting_bonds": {"site_and_mechanism": "at an OH bonded to one Si, with that group's own hydrogen", "bonds_to_form": ["H101–O116", "Si102–O100"], "bonds_to_break": ["O100–H101", "Si102–O116"]}, "outcome": "One saddle was found on the path.", "values": [{"quantity": "barrier", "definition": "The energy of the saddle less that of the adsorbed complex. The path itself starts 0.31 eV above the latter, and no barrier between those two was calculated.", "eV": {"r²SCAN+rVV10": 1.44, "CCSD(T) on a cluster": 1.51, "HSE06-D3(BJ)": 1.54, "rev-vdW-DF2": 1.41, "RPBE": 1.34, "ωB97M-V": 1.46}, "agreement": "The slab's 4 methods with dispersion span 0.13 eV, or 9% of r²SCAN+rVV10's value.", "zero_point_term_to_add_eV": {"r²SCAN+rVV10": -0.02}}, {"quantity": "saddle's energy from the gas", "definition": "The energy of the saddle less that of the reactants apart. It's negative where the saddle lies below the gas's level.", "eV": {"r²SCAN+rVV10": 0.4, "CCSD(T) on a cluster": 0.42, "HSE06-D3(BJ)": 0.41, "rev-vdW-DF2": 0.43, "RPBE": 1.44, "ωB97M-V": 0.37}, "agreement": "The slab's 4 methods with dispersion agree on the sign, and span 0.06 eV, or 15% of r²SCAN+rVV10's value. RPBE, without dispersion, has the same sign as r²SCAN+rVV10."}, {"quantity": "reverse barrier", "definition": "The energy of the saddle less that of the path's end.", "eV": {"r²SCAN+rVV10": 1.24, "CCSD(T) on a cluster": 1.31, "HSE06-D3(BJ)": 1.31, "rev-vdW-DF2": 1.19, "RPBE": 1.38, "ωB97M-V": 1.25}, "agreement": "The slab's 4 methods with dispersion span 0.12 eV, or 10% of r²SCAN+rVV10's value.", "zero_point_term_to_add_eV": {"r²SCAN+rVV10": -0.04}}, {"quantity": "largest rise", "definition": "Each method's own largest rise from one state to a later one, between the reactants and the products, among the states that it calculated. In r²SCAN+rVV10 it's from the adsorbed complex to the saddle.", "eV": {"r²SCAN+rVV10": 1.44, "CCSD(T) on a cluster": 1.51, "HSE06-D3(BJ)": 1.54, "rev-vdW-DF2": 1.41, "RPBE": 1.44, "ωB97M-V": 1.46}, "agreement": "The slab's 4 methods with dispersion span 0.13 eV, or 9% of r²SCAN+rVV10's value.", "zero_point_term_to_add_eV": {"r²SCAN+rVV10": -0.02}}, {"quantity": "adsorption energy", "definition": "The energy of the adsorbed complex less that of the reactants apart. It's negative where the gas binds, before it reacts. Only places near the reacting sites were searched.", "eV": {"r²SCAN+rVV10": -1.04, "CCSD(T) on a cluster": -1.09, "HSE06-D3(BJ)": -1.13, "rev-vdW-DF2": -0.98, "RPBE": 0.09, "ωB97M-V": -1.09}, "agreement": "The slab's 4 methods with dispersion agree on the sign, and span 0.15 eV, or 14% of r²SCAN+rVV10's value. RPBE, without dispersion, has the opposite sign to r²SCAN+rVV10."}, {"quantity": "reaction energy", "definition": "The energy of the products apart less that of the reactants apart. It's negative where the step releases energy. The surface after was relaxed from this path's end, and may not be in its lowest form.", "eV": {"r²SCAN+rVV10": -0.46, "CCSD(T) on a cluster": -0.51, "HSE06-D3(BJ)": -0.58, "rev-vdW-DF2": -0.43, "RPBE": -0.05, "ωB97M-V": -0.5}, "agreement": "The slab's 4 methods with dispersion agree on the sign, and span 0.15 eV, or 33% of r²SCAN+rVV10's value. RPBE, without dispersion, has the same sign as r²SCAN+rVV10."}, {"quantity": "reaction energy before anything leaves", "definition": "The energy of the path's end less that of the reactants apart.", "eV": {"r²SCAN+rVV10": -0.84, "CCSD(T) on a cluster": -0.88, "HSE06-D3(BJ)": -0.9, "rev-vdW-DF2": -0.76, "RPBE": 0.06, "ωB97M-V": -0.88}, "agreement": "The slab's 4 methods with dispersion agree on the sign, and span 0.14 eV, or 17% of r²SCAN+rVV10's value. RPBE, without dispersion, has the opposite sign to r²SCAN+rVV10."}, {"quantity": "desorption energy of what leaves", "definition": "The energy of the products apart less that of the path's end. It includes the surface's relaxation afterwards, and no barrier to it was searched for.", "eV": {"r²SCAN+rVV10": 0.38, "CCSD(T) on a cluster": 0.37, "HSE06-D3(BJ)": 0.33, "rev-vdW-DF2": 0.32, "RPBE": -0.11, "ωB97M-V": 0.38}, "agreement": "The slab's 4 methods with dispersion agree on the sign, and span 0.06 eV, or 16% of r²SCAN+rVV10's value. RPBE, without dispersion, has the opposite sign to r²SCAN+rVV10."}], "notes": ["A separate search over sites and conformers found no product of this equation alone that lies more than 0.05 eV below this path's.", "No rate is given, since the barrier or the vibrations that were calculated don't support one."], "states": {"about": "All of these are r²SCAN+rVV10's, unless a key names another method. An atom's number is its place in the cell, and a bonded neighbour is any atom within about 1.3 times the sum of the covalent radii, which at a saddle can be a mere contact. Energies count from the surface before the step, with any arriving gas far away. An imaginary wavenumber is from DFT's curvature along a direction that the optimiser's model gave, so its size is a lower limit. Stiff vibrations are the harmonic ones above 1300 cm⁻¹, of the atoms around the reacting bonds alone. A slab's gap and edges are those of the whole thin slab at its k-points, surface states and underside included, so they aren't the material's own. Where a molecule has no bound empty level, its LUMO is a state of its box. The dipole is the whole cell's, and is positive where its positive end is on top.", "in_order": [{"state": "the surface before the step", "is": "a minimum", "lengths_Å": {"O100–H101": 0.96}, "stiff_vibrations_per_cm": [3867], "bonded_neighbours_Å": {"O100": "H101 0.96, Si79 1.63", "H101": "O100 0.96"}, "bader_charges_e": {"O100": -1.44, "H101": 0.62}, "gap_eV": {"r²SCAN+rVV10": 6.22, "HSE06-D3(BJ)": 7.34}, "band_edges_from_the_vacuum_eV": {"r²SCAN+rVV10": {"highest_filled": -8.15, "lowest_empty": -1.93}, "HSE06-D3(BJ)": {"highest_filled": -9.09, "lowest_empty": -1.75}}, "dipole_e_Å": -0.49}, {"state": "the arriving gas", "is": "a molecule of SiC₄H₁₂O", "lengths_Å": {"Si102–O116": 1.65}, "bonded_neighbours_Å": {"Si102": "O116 1.65, C103 1.86, C107 1.87, C111 1.87", "O116": "C115 1.41, Si102 1.65"}, "bader_charges_e": {"Si102": 3.05, "O116": -1.42}, "homo_lumo_gap_eV": {"r²SCAN+rVV10": 6.26, "HSE06-D3(BJ)": 6.7}}, {"state": "the adsorbed complex", "is": "a minimum off the path, the lowest that was found with the gas whole, which may lie at another site", "energy_eV": -1.04, "lengths_Å": {"Si102–O116": 1.69, "O116–H101": 1.71, "C115–H101": 2.45}, "stiff_vibrations_per_cm": [3248], "bonded_neighbours_Å": {"H101": "O100 0.99", "Si102": "O116 1.69, C107 1.85, C111 1.86, C103 1.86", "C115": "H118 1.09, H119 1.09, H117 1.09, O116 1.43", "O116": "C115 1.43, Si102 1.69"}, "bader_charges_e": {"H101": 0.66, "Si102": 3.03, "C115": 0.52, "O116": -1.4, "sum over the atoms from the gas": 0.05}, "gap_eV": {"r²SCAN+rVV10": 5.21, "HSE06-D3(BJ)": 6.14}, "dipole_e_Å": -0.43}, {"state": "the path's start", "is": "a minimum", "energy_eV": -0.73, "lengths_Å": {"H101–O116": 1.59, "Si102–O100": 3.45, "O100–H101": 1.0, "Si102–O116": 1.68}}, {"state": "the saddle", "is": "a saddle", "energy_eV": 0.4, "lengths_Å": {"H101–O116": 0.98, "Si102–O100": 2.12, "O100–H101": 1.84, "Si102–O116": 1.86}, "angles_deg": {"O100–H101–O116": 109, "Si102–O116–H101": 106, "H101–O100–Si102": 71, "O116–Si102–O100": 72}, "imaginary_wavenumber_per_cm": 122, "stiff_vibrations_per_cm": [3535], "bonded_neighbours_Å": {"O100": "Si79 1.59, Si102 2.12", "H101": "O116 0.98", "Si102": "O116 1.86, O100 2.12, C107 1.86, C111 1.87, C103 1.90", "O116": "H101 0.98, C115 1.46, Si102 1.86"}, "bader_charges_e": {"O100": -1.61, "H101": 0.65, "Si102": 3.02, "O116": -1.3}, "gap_eV": {"r²SCAN+rVV10": 5.12, "HSE06-D3(BJ)": 5.98}, "dipole_e_Å": -0.37}, {"state": "the path's end", "is": "a minimum", "energy_eV": -0.84, "lengths_Å": {"H101–O116": 0.97, "Si102–O100": 1.68, "O100–H101": 3.47, "Si102–O116": 3.6}, "stiff_vibrations_per_cm": [1394, 3724], "bonded_neighbours_Å": {"O100": "Si79 1.61, Si102 1.68", "H101": "O116 0.97", "Si102": "O100 1.68, C103 1.86, C111 1.86, C107 1.86", "O116": "H101 0.97, C115 1.42"}, "bader_charges_e": {"O100": -1.68, "H101": 0.59, "Si102": 3.05, "O116": -1.15}, "gap_eV": {"r²SCAN+rVV10": 4.86, "HSE06-D3(BJ)": 5.97}, "dipole_e_Å": -0.16}, {"state": "the surface after the step", "is": "a minimum", "lengths_Å": {"Si102–O100": 1.68}, "bonded_neighbours_Å": {"O100": "Si79 1.61, Si102 1.68", "Si102": "O100 1.68, C103 1.85, C111 1.86, C107 1.86"}, "bader_charges_e": {"O100": -1.69, "Si102": 3.04}, "gap_eV": {"r²SCAN+rVV10": 5.82, "HSE06-D3(BJ)": 6.69}, "band_edges_from_the_vacuum_eV": {"r²SCAN+rVV10": {"highest_filled": -7.49, "lowest_empty": -1.67}, "HSE06-D3(BJ)": {"highest_filled": -8.15, "lowest_empty": -1.46}}, "dipole_e_Å": -0.3}, {"state": "the leaving gas", "is": "a molecule of CH₄O", "lengths_Å": {"H101–O116": 0.96}, "stiff_vibrations_per_cm": [1360, 3832], "bonded_neighbours_Å": {"H101": "O116 0.96", "O116": "H101 0.96, C115 1.42"}, "bader_charges_e": {"H101": 0.56, "O116": -1.11}, "homo_lumo_gap_eV": {"r²SCAN+rVV10": 6.43, "HSE06-D3(BJ)": 7.07}}]}, "structures": {"about": "Positions in Å of the reacting groups and the atoms that hold them, with the vacuum along +z. The slab is periodic in its plane, so two bonded atoms may be printed a cell apart. The minima and saddles are r²SCAN+rVV10's.", "the path's start": "Si79 11.19 6.61 14.83; O100 11.12 5.33 15.81; H101 11.96 4.86 16.11; Si102 12.98 3.98 18.39; C103 14.35 2.95 19.11; H104 14.23 2.88 20.20; H105 15.33 3.38 18.91; H106 14.34 1.92 18.72; C107 12.98 5.72 19.04; H108 12.25 6.33 18.50; H109 12.71 5.74 20.10; H110 13.96 6.18 18.93; C111 11.33 3.16 18.62; H112 11.14 2.94 19.68; H113 11.26 2.23 18.06; H114 10.52 3.81 18.28; C115 13.84 3.14 15.92; O116 13.25 4.17 16.73; H117 14.81 2.85 16.33; H118 13.99 3.55 14.92; H119 13.18 2.27 15.85", "the saddle": "Si79 11.20 6.56 14.87; O100 11.20 5.26 15.79; H101 12.42 4.06 15.14; Si102 12.19 4.35 17.43; C103 13.35 3.26 18.47; H104 13.03 3.38 19.51; H105 14.40 3.55 18.43; H106 13.28 2.19 18.25; C107 12.64 6.05 18.04; H108 11.83 6.77 17.95; H109 12.94 5.99 19.09; H110 13.49 6.44 17.48; C111 10.52 3.62 17.82; H112 10.55 3.01 18.72; H113 10.17 2.99 17.00; H114 9.77 4.40 17.96; C115 13.99 2.75 15.57; O116 13.03 3.81 15.86; H117 14.74 2.77 16.35; H118 14.44 2.99 14.61; H119 13.47 1.80 15.54", "the path's end": "Si79 11.21 6.63 14.86; O100 11.18 5.43 15.94; H101 12.58 2.31 15.33; Si102 11.85 5.23 17.47; C103 13.68 5.52 17.37; H104 14.19 5.14 18.26; H105 13.92 6.58 17.29; H106 14.10 5.01 16.51; C107 11.02 6.48 18.57; H108 9.94 6.31 18.62; H109 11.41 6.44 19.58; H110 11.17 7.50 18.19; C111 11.42 3.51 18.01; H112 11.64 3.38 19.08; H113 12.00 2.77 17.46; H114 10.36 3.29 17.86; C115 14.52 2.53 15.38; O116 13.21 2.97 15.03; H117 14.69 2.59 16.47; H118 15.23 3.19 14.89; H119 14.71 1.50 15.06"}, "run_times": ["search for the step's paths with the learned potential PET-MAD and D3(BJ) (119 atoms): 4,255 s on 16 vCPUs (AMD EPYC).", "first guesses at the step's saddles with the learned potential PET-MAD and D3(BJ) (119 atoms): 510 s on 16 vCPUs (AMD EPYC).", "searches for saddles and their ends with a learned potential, and not DFT, 3 runs (119 atoms): 72 to 358 s each on one shared H100.", "turning groups about their bonds, with no energies: 2 s on 4 vCPUs (AMD EPYC).", "relaxations with a learned potential, and not DFT, 2 runs (113 to 119 atoms): 32 to 61 s each on one shared H100.", "checks of the proposed structures with the learned potential PET-MAD and D3(BJ), 2 runs (119 atoms): 68 to 396 s each on 8 vCPUs (AMD EPYC).", "r²SCAN+rVV10 relaxation in our DFT code, with the learned potential PET-MAD choosing the steps, 11 runs (101 to 119 atoms): 30 to 175 s each on 16 vCPUs (AMD EPYC, Intel Xeon).", "r²SCAN+rVV10 single point in our DFT code, with a search for lower electronic states, 14 runs (101 to 119 atoms): 40 to 94 s each on 16 vCPUs (AMD EPYC).", "r²SCAN+rVV10 relaxation of a molecule in our DFT code, with the learned potential PET-MAD choosing the steps, 3 runs (6 to 18 atoms): 27 to 43 s each on 8 vCPUs (AMD EPYC).", "r²SCAN+rVV10 single point of a molecule in our DFT code, with a search for lower electronic states, 3 runs (6 to 18 atoms): 22 to 50 s each on 8 vCPUs (AMD EPYC).", "r²SCAN+rVV10 search for saddles and their ends in our DFT code, with the learned potential PET-MAD choosing the steps (119 atoms): 2,141 s on 16 vCPUs (Intel Xeon).", "search for the lowest product with the learned potential PET-MAD and D3(BJ) (119 atoms): 431 s on 16 vCPUs (Intel Xeon).", "rev-vdW-DF2 single point of a molecule in our DFT code, with a search for lower electronic states, 2 runs (6 to 18 atoms): 23 to 39 s each on 8 vCPUs (AMD EPYC, Intel Xeon).", "RPBE single point of a molecule in our DFT code, with a search for lower electronic states, 2 runs (6 to 18 atoms): 14 to 22 s each on 8 vCPUs (AMD EPYC, Intel Xeon).", "HSE06-D3(BJ) single point of a molecule in our DFT code, with a search for lower electronic states, 2 runs (6 to 18 atoms): 24 to 59 s each on 8 vCPUs (AMD EPYC, Intel Xeon).", "ωB97M-V single point of a molecule in our DFT code, with a search for lower electronic states, 2 runs (6 to 18 atoms): 50 to 114 s each on 8 vCPUs (AMD EPYC).", "rev-vdW-DF2 single point in our DFT code, with a search for lower electronic states (101 atoms): 30 s on 16 vCPUs (AMD EPYC).", "RPBE single point in our DFT code, with a search for lower electronic states (101 atoms): 18 s on 16 vCPUs (AMD EPYC).", "HSE06-D3(BJ) single point in our DFT code, with a search for lower electronic states (101 atoms): 15 s on one H200.", "ωB97M-V single point in our DFT code, with a search for lower electronic states (101 atoms): 30 s on one H200.", "rev-vdW-DF2 single points on 4 structures in our DFT code, with a search for lower electronic states (119 atoms): 183 s on 16 vCPUs (AMD EPYC).", "RPBE single points on 4 structures in our DFT code, with a search for lower electronic states (119 atoms): 125 s on 16 vCPUs (AMD EPYC).", "HSE06-D3(BJ) single points on 4 structures in our DFT code, with a search for lower electronic states (119 atoms): 67 s on one H200.", "ωB97M-V single points on 4 structures in our DFT code, with a search for lower electronic states (119 atoms): 119 s on one H200.", "r²SCAN+rVV10 force constants by finite differences in our DFT code, 5 runs (101 to 119 atoms): 128 to 703 s each on 16 vCPUs (AMD EPYC).", "r²SCAN+rVV10 force constants by finite differences in our DFT code, 2 runs (6 to 18 atoms): 63 to 220 s each on 8 vCPUs (AMD EPYC).", "single points of a molecule or a capped cluster in HSE06-D3(BJ), ωB97M-V, r²SCAN+rVV10, in a triple-zeta basis, in our DFT code, 7 runs (6 to 24 atoms): 5 to 26 s each on 8 vCPUs (AMD EPYC).", "CCSD(T) of a molecule or a capped cluster in a triple-zeta basis, with MP2 in a quadruple-zeta one, in our DFT code, 2 runs (6 atoms): 9 to 11 s each on 8 vCPUs (AMD EPYC).", "CCSD(T) of a molecule or a capped cluster in a triple-zeta basis, with MP2 in a quadruple-zeta one, in our DFT code, 5 runs (18 to 24 atoms): 55 to 169 s each on 16 vCPUs (AMD EPYC)."]}